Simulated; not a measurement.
{"formula": "TlF", "space_group": "P4/nmm", "property": "refractive index and optical absorption", "method": {"name": "r²SCAN+rVV10 by independent particles, moved to HSE06's gap, without excitons, local fields, phonons or spin–orbit coupling", "program": "dft", "known_error": "In our tests on 54 crystals with direct gaps over 1.2 eV, it missed the refractive index measured below the gap by 3% on average, while Abbe numbers were about a quarter too high, and absorption near the edge was often only half the measured."}, "notes": ["Local fields would lower the index and the absorption most for light polarised perpendicular to its layers. In our tests on four layered semiconductors, that index less the one within the layers was 0.2 to 0.6 too high, so a large birefringence may be half the real one, and a small one many times too small or of the wrong sign. If p, d or f levels of Tl form a band edge, spin–orbit coupling mixes them, which can shrink the spread between polarisations.", "The onsets share the error of HSE06's gap. In our tests on 150 semiconductors to which it gave 1 to 4 eV, HSE06 missed the measured gap by 0.3 eV on average, and was up to about 1 eV too narrow in ionic ones.", "In our tests on five halides of Tl or Pb, HSE06's gap with the coupling was 0.4 to 1.0 eV narrower than the measured one.", "Coordinates of k are in the reciprocal axes of the conventional cell.", "The remaining notes are on the crystal's structure and ground state.", "Without spin–orbit coupling, the gap in r²SCAN+rVV10 of a halide of Tl or Pb is typically about 10% too narrow.", "With spin–orbit coupling a gap in r²SCAN+rVV10 is usually too narrow, so it needn't be nearer the real one than the gap without."], "caution": "Some of these results are doubtful; see the notes after them.", "values": {"refractive_index_at_long_wavelengths": 2.13, "electronic_permittivity": 4.56, "refractive_index_at_589_nm": 2.23, "refractive_index_at_589_nm_by_polarisation": {"across c": 2.25, "along c": 2.2}, "birefringence_at_long_wavelengths": 0.039, "birefringence_at_589_nm": 0.057, "abbe_number": 15, "onset_of_direct_absorption_at_1_per_μm_eV": 3.85, "onset_above_band_gap_eV": 0.24, "onset_of_direct_absorption_at_10_per_μm_eV": 3.96, "direct_absorption_at_589_nm_per_μm": 0, "efficiency_of_an_ideal_solar_cell_0.5_μm_thick_by_direct_absorption_percent": 0.2}, "measured": ["Measured on TlF (Pbcm): refractive index 2.055 (at 589 nm)."], "structure": {"origin_choice": 2, "cell": {"a": 3.643, "c": 6.131}, "sites": [["Tl", "2c", 0.25, 0.25, 0.2395], ["F", "2c", 0.25, 0.25, 0.6343]], "relaxed_in": "r²SCAN+rVV10", "starting_structure": "a calculated one from the Materials Project"}, "ground_state": {"method": "r²SCAN+rVV10", "program": "dft", "energy_above_hull_meV_per_atom": 0, "magnetic_order": "none"}, "notes_on_the_results": {"notes": ["Every transition is moved up by 0.56 eV, which makes the least direct gap 3.85 eV, as in HSE06. The band gap in HSE06 is 3.61 eV, and without phonons nothing is absorbed between the two.", "The transition across r²SCAN+rVV10's least direct gap, at a point near k = (0.42, 0.02, 0.5), is allowed: its Kane energy 2|p|²/m is 4.12 eV, as a mean over polarisations (6.2 across c and 0.00 along c).", "Some polarisation reaches 1 per μm at 3.85 eV, and at 4.14 eV all of them do, a spread of 0.30 eV. By axis, it is first reached at 3.85 eV across c and 4.14 eV along c.", "Up to 11 eV, the mean ε₂, smoothed, has peaks of 8.8 at 5.5 eV and 3.8 at 7.2 eV.", "Spin–orbit coupling, which is left out, narrows the least direct gap by 0.15 eV, and may move the onsets by as much."]}, "run_times": {"this_property": ["HSE06 single point with band energies (4 atoms, 75 k-points, bands at 4 k-points): 9 s on 16 vCPUs (AMD EPYC).", "r²SCAN+rVV10 single point with independent-particle optics, 2 runs (4 atoms, 192 k-points): 6 s (1 k-point for the optics, 9 empty bands) and 18 s (17 empty bands) on 4 vCPUs (AMD EPYC).", "Together these used 4.0 vCPU-minutes."]}}